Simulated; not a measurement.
{"formula": "SrYIrO6", "space_group": "P-31c", "property": "electric field gradients and quadrupole couplings", "method": {"name": "r²SCAN", "program": "dft", "known_error": "These runs use the DFT code's usual PAW data, as the ground state did."}, "notes": ["The gradients are for atoms at rest. Vzz is the tensor's principal value of largest size. A coupling is the size of eQVzz/h, for the isotope's tabulated quadrupole moment Q (Stone, IAEA, INDC(NDS)-0833, 2021).", "Spin–orbit coupling is left out, which can move the gradients at and beside Ir. In our tests it moved some heavy elements' by next to nothing, and Bi's in Bi₂Se₃ by over half.", "The gradients are those of the magnetic state, whose order, uneven filling of the orbitals or slight distortion can give a site a gradient or an asymmetry that the structure's symmetry forbids. Where it makes a site's atoms differ, the largest is given. An NQR line leaves out the hyperfine field of that order, which would split it.", "The gradient at Ir depends on how its open d shell is filled, which spin–orbit coupling, left out here, can change. In our tests on four salts of Fe with nearly degenerate d orbitals, the splittings were mostly 1.6 to 3 times too large.", "The remaining notes are on the crystal's structure and ground state.", "Without a U, r²SCAN can turn an insulating oxide or halide with moments into a metal.", "The magnetic orders were compared without spin–orbit coupling, which is strong on Ir, and can change which is lowest.", "r²SCAN can give a metal moments that are too large, or that the real one lacks, and can choose the wrong order."], "caution": "Some of these results are doubtful; see the notes after them.", "structure": {"cell": {"a": 5.551, "c": 10.167}, "sites": [["Sr", "2b", 0, 0, 0], ["Y", "2c", "1/3", "2/3", 0.25], ["Ir", "2d", "2/3", "1/3", 0.25], ["O", "12i", 0.0463, 0.3907, 0.644]], "relaxed_in": "r²SCAN", "starting_structure": "a calculated one from the Alexandria database"}, "values": {"sites": {"Sr": {"Vzz_1e21_V_per_m2": -0.83, "asymmetry": 0.0, "isotope": "87Sr", "quadrupole_coupling_size_MHz": 6.11, "highest_NQR_line_MHz": 1.02}, "Y": {"Vzz_1e21_V_per_m2": 6.01, "asymmetry": 0.0}, "Ir": {"Vzz_1e21_V_per_m2": 10.2, "asymmetry": 0.0, "Vzz_axis": "along c", "isotope": "191Ir", "quadrupole_coupling_size_MHz": 201, "highest_NQR_line_MHz": 100}, "O": {"Vzz_1e21_V_per_m2": 6.14, "asymmetry": 0.44, "isotope": "17O", "quadrupole_coupling_size_MHz": 3.8, "highest_NQR_line_MHz": 1.1}}}, "ground_state": {"method": "r²SCAN", "program": "dft", "energy_above_hull_meV_per_atom": 116, "magnetic_order": "ferromagnetic"}, "notes_on_the_results": {"notes": ["By Löwdin's projections in the DFT code, Ir's d orbitals hold 6.43 electrons, and dxy + dx²−y² − (dxz + dyz)/2 − dz² is +0.07, with z along the axis of Vzz. These counts move charge from anions to cations, so they compare only between sites with like neighbours, and to about 0.03 electron. A positive imbalance makes Vzz more positive, but uneven p orbitals, which aren't counted, often outweigh it.", "The gradient at Ir is less sure than the known error says.", "At Sr, Y and O, a coarser mesh of k-points may change the gradient by up to a quarter, or by 0.04 × 10²¹ V/m² where it is small.", "The remaining notes are on the crystal's structure and ground state.", "The Ir ions lie on a symmetry axis and, by a rough count from the net moment, may have their d level partly filled. Uniform strains that split it led to no clearly lower state, but no run started from a Jahn–Teller distortion that alternates from ion to ion. So r²SCAN could have missed a gap that needs such a distortion, or an order of the orbitals or charges."]}, "run_times": {"this_property": ["r²SCAN single point with electric field gradients (18 atoms, 1,008 k-points, spin-polarised): 54 s on 16 vCPUs (Intel Xeon).", "r²SCAN single point with electric field gradients on a coarser k-mesh as a check (18 atoms, 405 k-points, spin-polarised): 3.0 min on 4 vCPUs (Intel Xeon).", "r²SCAN single point (18 atoms, 384 k-points, spin-polarised): 39 s on 16 vCPUs (AMD EPYC).", "Together these used 37 vCPU-minutes."]}}